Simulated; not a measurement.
{"formula": "WO2F2", "space_group": "Pmc2_1", "property": "phonon spectrum", "method": {"name": "harmonic phonons by finite displacements in r²SCAN+rVV10", "program": "Our DFT code for the forces and phonopy 4.13 for the interpolation, with our own scripts for the force constants and sums", "known_error": "In our tests of r²SCAN, 11 of 136 crystals with a measured structure had an imaginary mode, and in 7 crystals whose lowest mode was at 20i to 73i cm⁻¹, VASP's lay within 9 cm⁻¹ of it."}, "notes": ["The force constants are from frozen waves at 8 distinct wavevectors, on a superlattice that is at least 7 Å across.", "The LO–TO splitting is from Born charges and ε∞ found by perturbation theory in our DFT code with r²SCAN.", "The zone's boundary is listed only where a wave doubles the cell.", "The dispersion's lines are in the reciprocal axes of the conventional cell, and run from Γ up to the wave that doubles the primitive cell. A point with * is interpolated, which is least sure for the lowest branches, and can make a real mode imaginary. At ζ = 0 the longitudinal modes have their shift for that direction. On a superlattice under 10 Å across, a low mode with * can be off by half or more, as one was in our test of HfVGe.", "A negative frequency is an imaginary one.", "Wavevectors q are in the reciprocal axes of the conventional cell.", "The values leave out spin–orbit coupling.", "The remaining notes are on the crystal's structure and ground state.", "The gap in r²SCAN+rVV10 is typically 20 to 30% too narrow, by our tests."], "caution": "Some of these results are doubtful; see the notes after them.", "values": {"has_imaginary_modes": true, "most_imaginary_frequency_cm-1": -47, "most_imaginary_at": "q = (1/2, 1/2, 0)", "highest_frequency_cm-1": 1079, "optical_frequencies_at_gamma_cm-1": [-17, 70, 73, 176, 186, 198, 210, 212, 214, 217, 230, 280, 283, 308, 332, 338, 365, 381, 392, 669, 678, 685, 698, 745, 806, 831, 1044], "frequencies_at_zone_boundary_cm-1": {"q = (1/2, 1/2, 0)": [-47, 14, 19, 19, 67, 78, 127, 169, 177, 189, 195, 205, 217, 248, 264, 306, 341, 363, 380, 382, 390, 433, 670, 674, 682, 696, 772, 906, 1040, 1077], "q = (0, 1/2, 0)": [-47, -16, -15, -10, 68, 71, 122, 170, 178, 190, 198, 208, 216, 251, 269, 308, 339, 364, 380, 381, 389, 433, 663, 669, 681, 686, 772, 906, 1045, 1079], "q = (0, 1/2, 1/2)": [-13, -13, 60, 60, 129, 129, 145, 145, 162, 162, 182, 182, 223, 223, 276, 276, 368, 368, 382, 382, 409, 409, 666, 666, 683, 683, 870, 870, 1061, 1061], "q = (0, 0, 1/2)": [-11, -11, 49, 49, 144, 144, 144, 144, 190, 190, 211, 211, 220, 220, 309, 309, 318, 318, 364, 364, 385, 385, 674, 674, 691, 691, 806, 806, 1018, 1018], "q = (1/2, 0, 0)": [-9, -9, 18, 30, 69, 80, 174, 184, 196, 211, 212, 213, 219, 225, 280, 283, 308, 334, 338, 362, 390, 393, 672, 694, 695, 735, 745, 806, 831, 1038], "q = (1/2, 1/2, 1/2)": [18, 18, 67, 67, 128, 128, 144, 144, 164, 164, 180, 180, 221, 221, 271, 271, 368, 368, 383, 383, 409, 409, 670, 670, 689, 689, 870, 870, 1058, 1058], "q = (1/2, 0, 1/2)": [28, 28, 48, 48, 141, 141, 146, 146, 188, 188, 213, 213, 213, 213, 306, 306, 319, 319, 356, 356, 390, 390, 673, 673, 713, 713, 804, 804, 991, 991]}, "dispersion_cm-1": {"(ζ, 0, 0)": {"ζ = 0": [-17, 0, 0, 0, 70, 73, 176, 186, 198, 210, 212, 214, 218, 230, 280, 283, 308, 332, 338, 365, 389, 392, 669, 685, 698, 732, 745, 807, 831, 1044], "ζ = 1/4*": [-7, -6, 4, 21, 69, 77, 175, 185, 197, 210, 213, 213, 218, 227, 280, 283, 308, 333, 338, 364, 389, 392, 670, 690, 696, 733, 745, 806, 831, 1041], "ζ = 1/2": [-9, -9, 18, 30, 69, 80, 174, 184, 196, 211, 212, 213, 219, 225, 280, 283, 308, 334, 338, 362, 390, 393, 672, 694, 695, 735, 745, 806, 831, 1038]}, "(0, ζ, 0)": {"ζ = 0": [-17, 0, 0, 0, 70, 73, 178, 186, 204, 210, 212, 214, 217, 232, 280, 283, 332, 338, 343, 375, 381, 392, 669, 678, 688, 698, 745, 831, 988, 1044], "ζ = 1/4*": [-18, 11, 39, 70, 116, 139, 140, 150, 158, 179, 196, 214, 217, 240, 260, 306, 320, 356, 360, 382, 390, 414, 666, 674, 683, 690, 769, 869, 1023, 1058], "ζ = 1/2": [-47, -16, -15, -10, 68, 71, 122, 170, 178, 190, 198, 208, 216, 251, 269, 308, 339, 364, 380, 381, 389, 433, 663, 669, 681, 686, 772, 906, 1045, 1079]}, "(0, 0, ζ)": {"ζ = 0": [-17, 0, 0, 0, 70, 73, 176, 193, 198, 210, 212, 217, 218, 230, 283, 308, 312, 332, 362, 365, 381, 392, 669, 678, 685, 699, 805, 807, 981, 1044], "ζ = 5/24*": [-19, 2, 23, 54, 78, 91, 174, 192, 195, 198, 211, 212, 218, 227, 295, 308, 311, 330, 362, 365, 382, 390, 670, 677, 686, 697, 805, 806, 990, 1039], "ζ = 1/4*": [-18, 1, 28, 57, 86, 97, 173, 191, 192, 193, 211, 212, 218, 226, 298, 308, 311, 329, 362, 365, 382, 390, 670, 677, 687, 696, 805, 806, 993, 1037], "ζ = 1/2": [-11, -11, 49, 49, 144, 144, 144, 144, 190, 190, 211, 211, 220, 220, 309, 309, 318, 318, 364, 364, 385, 385, 674, 674, 691, 691, 806, 806, 1018, 1018]}}, "density_of_states": {"bin_width_cm-1": 100, "percent_of_modes": [14, 22, 15, 19, 2, 0, 12, 3, 5, 1, 6], "percent_imaginary": 1.8}, "mean_frequency_cm-1": null, "zero_point_energy_meV_per_atom": null, "vibrational_entropy_J_per_K_mol_atoms": null, "isochoric_heat_capacity_J_per_K_mol_atoms": null}, "structure": {"cell": {"a": 6.459, "b": 3.878, "c": 7.67}, "sites": [["W", "2a", 0, 0.0539, 0], ["O", "2a", 0, 0.0052, 0.2284], ["O", "2a", 0, 0.496, 0.481], ["F", "4c", 0.2798, 0.0186, 0.4654]], "relaxed_in": "r²SCAN+rVV10", "starting_structure": "a calculated one from the Materials Project"}, "ground_state": {"method": "r²SCAN+rVV10", "program": "our DFT code", "energy_above_hull_meV_per_atom": 60, "magnetic_order": "none"}, "notes_on_the_results": {"notes": ["There are imaginary modes at 6 of the 8 wavevectors that were calculated. The lowest calculated mode is 47i cm⁻¹ at q = (1/2, 1/2, 0). It has 93% of its kinetic energy on O. O moves furthest. So the crystal would distort at 0 K, unless zero-point motion prevents it. Heat can make such a structure stable, which harmonic phonons can't show.", "The optical frequencies at Γ are without the shift of the longitudinal modes, which takes none above the highest.", "The sums over the modes don't count as values, since they need every mode to be real. With every imaginary mode, which is 1.8% of all, taken as a real one of the same size, the sums over the zone give a mean frequency of 370 cm⁻¹, a zero-point energy of 68.9 meV per atom, and at 298 K an entropy of 25.0 and a heat capacity of 18.7 J/(K·mol of atoms). The lowest gap in the spectrum runs from 433 to 663 cm⁻¹.", "The remaining notes are on the crystal's structure and ground state.", "The crystal lies 60 meV per atom above another structure of this formula, one from the Materials Project in space group Cmcm."]}, "run_times": {"this_property": ["Our DFT code, r²SCAN+rVV10 single point, 19 runs (10 atoms, 96 k-points): 22 to 40 s each on 4 vCPUs (AMD EPYC), summing to 10 min.", "Our DFT code, r²SCAN+rVV10 single point, 63 runs (20 atoms, 48 k-points): 9 to 25 s each on 16 vCPUs (AMD EPYC), summing to 16 min.", "Our DFT code, r²SCAN DFPT permittivity and Born charges with their ground state (10 atoms, 54 k-points, further k-points of its own for the field's response): 4 s on one H100 GPU.", "phonopy, phonon spectrum and thermal properties from given force constants (10 atoms): 2 s on 4 vCPUs (AMD EPYC).", "phonopy, phonon density of states from given force constants (10 atoms): 2 s on 4 vCPUs (AMD EPYC).", "phonopy, phonon dispersion from given force constants (10 atoms): 2 s on 4 vCPUs (AMD EPYC).", "Together these used 4.8 vCPU-hours and 4 s of an H100."]}}